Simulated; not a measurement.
{"formula": "MnCr2S4", "space_group": "Fd-3m", "property": "band gap and magnetic moments under pressure", "method": {"name": "r²SCAN, from cells of slightly less and more volume with the shape and atoms relaxed, at 0 K", "program": "dft", "known_error": "In our tests of r²SCAN on nine mostly stiff crystals without moments, the gap's dE/d ln V was on average 1.0 eV from the measured one and its dE/dP 7 meV per GPa, though a soft crystal's error per GPa can be many times that, and those tests say nothing of a magnet's slopes."}, "notes": ["The remaining notes are on the crystal's structure and ground state.", "r²SCAN can choose the wrong magnetic order, or give one to a crystal that really has none."], "caution": "Some of these results are doubtful; see the notes after them.", "values": {"gap_slope_with_pressure_meV_per_GPa": null, "gap_slope_with_log_volume_eV": null, "least_direct_gap_slope_with_log_volume_eV": 0.43, "log_moment_slope_with_log_volume": 0.36, "hydrostatic_bulk_modulus_GPa": 88.3}, "structure": {"origin_choice": 2, "cell": {"a": 10.104}, "sites": [["Mn", "8a", 0.125, 0.125, 0.125], ["Cr", "16d", 0.5, 0.5, 0.5], ["S", "32e", 0.2612, 0.2612, 0.2612]], "relaxed_in": "r²SCAN", "starting_structure": "a measured one from the Crystallography Open Database"}, "ground_state": {"method": "r²SCAN", "program": "dft", "energy_above_hull_meV_per_atom": 0, "band_gap_eV": 1.45, "magnetic_order": "ferrimagnetic"}, "notes_on_the_results": {"notes": ["With 2% less and more volume (steps of 0.02 in ln V), and the shape and atoms relaxed, in the same magnetic order, the pressure changes by +1.83 and −1.70 GPa, which is a bulk modulus of 88.3 GPa.", "The r²SCAN gap changes by −13 meV when squeezed and by −2 meV when stretched. Those make no single slope, as the top of the valence bands moves to another k-point when squeezed. The squeezed side alone gives a dE/d ln V of 0.65 eV and the stretched side −0.10, and neither counts as a result.", "The least direct gap changes by −11 meV when squeezed and by +6 meV when stretched, so its dE/d ln V is 0.43 eV and its dE/dP is −4.9 meV per GPa. The two sides differ, so that slope is rough.", "The integral of the spin density's size, which is 1.62 μB per atom, changes by −0.72% when squeezed and by +0.71% when stretched, so d ln m/d ln V is 0.36. The net moment doesn't change.", "A slope of under 1 eV in the volume is within the method's error, so even its sign is unsure.", "The remaining notes are on the crystal's structure and ground state.", "Without a U, the gap in r²SCAN of a compound with moments on an open d shell can be several times too narrow."]}, "run_times": {"this_property": ["r²SCAN relaxation in a fixed cell, 3 runs (14 atoms, 6×6×6 k-mesh, spin-polarised): from 12 s (1 step) to 22 s (4 steps) on 16 vCPUs (AMD EPYC), summing to 54 s.", "r²SCAN single point with band energies, 3 runs (14 atoms, 6×6×6 k-mesh, bands at 9 k-points, spin-polarised): 30 to 32 s each on 4 vCPUs (AMD EPYC), summing to 93 s.", "Together these used 21 vCPU-minutes."]}}